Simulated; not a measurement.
{"material": "amorphous Zr₀.₆Nb₀.₄O₂.₂ on 4H-SiC", "family": "amorphous insulators on GaN and silicon carbide", "design": {"channel": "4H-SiC", "host": "Zr", "guest": "Nb", "share": 0.4, "nitrogen": 0}, "what": "one periodic stack of amorphous Zr₀.₆Nb₀.₄O₂.₂ and 4H-SiC(0001), with two interfaces", "formula": "Nb12Zr18C120H24O78Si120", "method": "Quenched from the melt with the learned potential PET-MAD, and partly relaxed in r²SCAN with the channel's inner planes held. The barriers use this stack's line-up, HSE06 edges for the channel, and dielectric-dependent PBE0 edges for the vibrating glass. The channel is two mirrored halves, whose backs are capped with hydrogen and face each other across a gap.", "check_against_measurements": {"summary": "Barriers for holes were compared with 18 photoemission values from three groups, mostly of simple oxides on GaN. A change of insulator within one group's values was 0.63 eV off, against 1.03 eV for predicting no change, but among the metal oxides alone it was hardly better than predicting no change. Barriers for electrons failed the same check (1.6 eV off, no better than no change), and oxynitrides, the interface's own dipole and the other properties are unchecked.", "properties": {"barrier for holes": {"bar": "missed, with an error in a change of 0.63 eV, where 0.5 was allowed and predicting no change gives 1.03", "least_change_taken_as_resolved": "0.65 eV"}}, "failed": {"barrier for electrons": "an error in a change of 1.63 eV, against a bar of 0.50 and 1.60 for predicting no change"}}, "known_limit": "Against 12 measured cases on GaN and SiC, ten of this method's conduction edges were within about 0.8 eV, as often high as low. MgO's was about 3 eV too low, and that of an oxide of Al and Ti 1.5 eV too high. So a change in the barrier for electrons between insulators was no better than predicting none.", "caveats": ["By our own rule, a cell is partly crystallised if its cations' strongest Bragg peak is over half a perfect crystal's. Glassy ones have 0.15 to 0.4 of it, and some lie between.", "The hybrid's gaps of these glasses can miss those of real films by about 2 eV either way. Silica's is 9.9 eV against a measured 8.9 (Afanas'ev and Stesmans, 2000), and MgO's barriers on GaN are 2.3 eV for holes and 0.1 for electrons, against a measured 1.2 and 2.8 (Supardan and colleagues, 2019)."], "quench_ps": 13.8, "partly_crystallised": false, "strongest_bragg_peak_of_the_cations": 0.306, "barriers_ev": {"electrons": 0.149, "holes": 1.965}, "r2scan_gap_at_one_k_point_ev": 2.349, "largest_force_left_ev_angstrom": 0.051, "structure_from_learned_potential": {"lattice_angstrom": [[9.228, 5.328, 0.0], [-9.228, 5.328, 0.0], [0.0, 0.0, 48.603]], "sites_fractional": [["Si", 0.9942, 0.4976, 0.5636], ["Si", 0.171, 0.8377, 0.5652], ["Si", 0.0001, 0.9996, 0.5635], ["Si", 0.1677, 0.3363, 0.5632], ["Si", 0.3334, 0.6691, 0.5645], ["Si", 0.3325, 0.169, 0.5639], ["Si", 0.5016, 0.5033, 0.5627], ["Si", 0.6709, 0.8335, 0.5636], ["Si", 0.5021, 0.9999, 0.5653], ["Si", 0.6645, 0.3329, 0.5639], ["Si", 0.8343, 0.6683, 0.5636], ["Si", 0.8312, 0.1661, 0.5636], ["C", 0.1649, 0.6674, 0.5519], ["C", 0.3363, 0.0027, 0.5517], ["C", 0.1659, 0.1678, 0.5508], ["C", 0.3338, 0.5034, 0.5505], ["C", 0.5018, 0.8336, 0.5516], ["C", 0.4988, 0.3339, 0.5508], ["C", 0.6687, 0.668, 0.5503], ["C", 0.8348, 0.0014, 0.5507], ["C", 0.6653, 0.1663, 0.5509], ["C", 0.8312, 0.5004, 0.5508], ["C", 0.003, 0.8342, 0.5511], ["C", 0.9989, 0.3333, 0.5509], ["Si", 0.1662, 0.667, 0.5126], ["Si", 0.3341, 0.0006, 0.5125], ["Si", 0.1664, 0.1668, 0.512], ["Si", 0.3334, 0.5009, 0.512], ["Si", 0.5003, 0.8333, 0.5125], ["Si", 0.4997, 0.333, 0.5121], ["Si", 0.667, 0.667, 0.5118], ["Si", 0.8336, 0.0003, 0.512], ["Si", 0.6659, 0.1662, 0.5122], ["Si", 0.8329, 0.5001, 0.5121], ["Si", 0.0008, 0.8333, 0.5123], ["Si", 0.9996, 0.3332, 0.512], ["C", 0.1667, 0.5, 0.4992], ["C", 0.3333, 0.8333, 0.4992], ["C", 0.1667, 1.0, 0.4992], ["C", 0.3333, 0.3333, 0.4992], ["C", 0.5, 0.6667, 0.4992], ["C", 0.5, 0.1667, 0.4992], ["C", 0.6667, 0.5, 0.4992], ["C", 0.8333, 0.8333, 0.4992], ["C", 0.6667, 1.0, 0.4992], ["C", 0.8333, 0.3333, 0.4992], ["C", 0.0, 0.6667, 0.4992], ["C", 0.0, 0.1667, 0.4992], ["Si", 0.1667, 0.5, 0.4602], ["Si", 0.3333, 0.8333, 0.4602], ["Si", 0.1667, 1.0, 0.4602], ["Si", 0.3333, 0.3333, 0.4602], ["Si", 0.5, 0.6667, 0.4602], ["Si", 0.5, 0.1667, 0.4602], ["Si", 0.6667, 0.5, 0.4602], ["Si", 0.8333, 0.8333, 0.4602], ["Si", 0.6667, 1.0, 0.4602], ["Si", 0.8333, 0.3333, 0.4602], ["Si", 0.0, 0.6667, 0.4602], ["Si", 0.0, 0.1667, 0.4602], ["C", 0.1667, 0.6667, 0.4473], ["C", 0.3333, 0.0, 0.4473], ["C", 0.1667, 0.1667, 0.4473], ["C", 0.3333, 0.5, 0.4473], ["C", 0.5, 0.8333, 0.4473], ["C", 0.5, 0.3333, 0.4473], ["C", 0.6667, 0.6667, 0.4473], ["C", 0.8333, 0.0, 0.4473], ["C", 0.6667, 0.1667, 0.4473], ["C", 0.8333, 0.5, 0.4473], ["C", 0.0, 0.8333, 0.4473], ["C", 0.0, 0.3333, 0.4473], ["Si", 0.1667, 0.6667, 0.4084], ["Si", 0.3333, 0.0, 0.4084], ["Si", 0.1667, 0.1667, 0.4084], ["Si", 0.3333, 0.5, 0.4084], ["Si", 0.5, 0.8333, 0.4084], ["Si", 0.5, 0.3333, 0.4084], ["Si", 0.6667, 0.6667, 0.4084], ["Si", 0.8333, 0.0, 0.4084], ["Si", 0.6667, 0.1667, 0.4084], ["Si", 0.8333, 0.5, 0.4084], ["Si", 0.0, 0.8333, 0.4084], ["Si", 0.0, 0.3333, 0.4084], ["C", 1.0, 0.5, 0.3956], ["C", 0.1667, 0.8333, 0.3956], ["C", 0.0, 0.0, 0.3956], ["C", 0.1667, 0.3333, 0.3956], ["C", 0.3333, 0.6667, 0.3956], ["C", 0.3333, 0.1667, 0.3956], ["C", 0.5, 0.5, 0.3956], ["C", 0.6667, 0.8333, 0.3956], ["C", 0.5, 1.0, 0.3956], ["C", 0.6667, 0.3333, 0.3956], ["C", 0.8333, 0.6667, 0.3956], ["C", 0.8333, 0.1667, 0.3956], ["Si", 1.0, 0.5, 0.3566], ["Si", 0.1667, 0.8333, 0.3566], ["Si", 0.0, 0.0, 0.3566], ["Si", 0.1667, 0.3333, 0.3566], ["Si", 0.3333, 0.6667, 0.3566], ["Si", 0.3333, 0.1667, 0.3566], ["Si", 0.5, 0.5, 0.3566], ["Si", 0.6667, 0.8333, 0.3566], ["Si", 0.5, 1.0, 0.3566], ["Si", 0.6667, 0.3333, 0.3566], ["Si", 0.8333, 0.6667, 0.3566], ["Si", 0.8333, 0.1667, 0.3566], ["C", 0.1667, 0.6667, 0.3436], ["C", 0.3333, 0.0, 0.3436], ["C", 0.1667, 0.1667, 0.3436], ["C", 0.3333, 0.5, 0.3436], ["C", 0.5, 0.8333, 0.3436], ["C", 0.5, 0.3333, 0.3436], ["C", 0.6667, 0.6667, 0.3436], ["C", 0.8333, 0.0, 0.3436], ["C", 0.6667, 0.1667, 0.3436], ["C", 0.8333, 0.5, 0.3436], ["C", 0.0, 0.8333, 0.3436], ["C", 0.0, 0.3333, 0.3436], ["H", 0.1667, 0.6667, 0.3216], ["H", 0.3333, 0.0, 0.3216], ["H", 0.1667, 0.1667, 0.3216], ["H", 0.3333, 0.5, 0.3216], ["H", 0.5, 0.8333, 0.3216], ["H", 0.5, 0.3333, 0.3216], ["H", 0.6667, 0.6667, 0.3216], ["H", 0.8333, 0.0, 0.3216], ["H", 0.6667, 0.1667, 0.3216], ["H", 0.8333, 0.5, 0.3216], ["H", 0.0, 0.8333, 0.3216], ["H", 0.0, 0.3333, 0.3216], ["Si", 0.0011, 0.5037, 0.9996], ["Si", 0.1703, 0.8391, 0.9994], ["Si", 0.0035, 0.0043, 0.9998], ["Si", 0.1707, 0.3389, 0.9992], ["Si", 0.3401, 0.6792, 0.9984], ["Si", 0.3326, 0.1715, 0.9983], ["Si", 0.5019, 0.5075, 0.9994], ["Si", 0.6701, 0.8394, 0.0007], ["Si", 0.5051, 0.0069, 0.0019], ["Si", 0.6687, 0.3377, 0.0004], ["Si", 0.8343, 0.6702, 0.0006], ["Si", 0.8354, 0.1679, 0.0013], ["C", 0.1698, 0.672, 0.0119], ["C", 0.3349, 0.0054, 0.0122], ["C", 0.1693, 0.1713, 0.0129], ["C", 0.3362, 0.5087, 0.0122], ["C", 0.5037, 0.8398, 0.0137], ["C", 0.5004, 0.3376, 0.0116], ["C", 0.6683, 0.6706, 0.013], ["C", 0.8372, 0.0033, 0.0133], ["C", 0.6704, 0.1726, 0.014], ["C", 0.8342, 0.5028, 0.0132], ["C", 0.0034, 0.8366, 0.0128], ["C", 0.0021, 0.3371, 0.0122], ["Si", 0.1674, 0.6677, 0.0513], ["Si", 0.3328, 0.0008, 0.0516], ["Si", 0.1674, 0.1675, 0.0515], ["Si", 0.3339, 0.5019, 0.0512], ["Si", 0.5003, 0.8339, 0.052], ["Si", 0.4996, 0.334, 0.0513], ["Si", 0.6666, 0.667, 0.0518], ["Si", 0.8342, 0.0005, 0.052], ["Si", 0.6674, 0.1678, 0.0523], ["Si", 0.8334, 0.5002, 0.0519], ["Si", 0.0009, 0.8339, 0.0517], ["Si", 0.0006, 0.3341, 0.0515], ["C", 0.1667, 0.5, 0.0646], ["C", 0.3333, 0.8333, 0.0646], ["C", 0.1667, 1.0, 0.0646], ["C", 0.3333, 0.3333, 0.0646], ["C", 0.5, 0.6667, 0.0646], ["C", 0.5, 0.1667, 0.0646], ["C", 0.6667, 0.5, 0.0646], ["C", 0.8333, 0.8333, 0.0646], ["C", 0.6667, 1.0, 0.0646], ["C", 0.8333, 0.3333, 0.0646], ["C", 0.0, 0.6667, 0.0646], ["C", 0.0, 0.1667, 0.0646], ["Si", 0.1667, 0.5, 0.1036], ["Si", 0.3333, 0.8333, 0.1036], ["Si", 0.1667, 1.0, 0.1036], ["Si", 0.3333, 0.3333, 0.1036], ["Si", 0.5, 0.6667, 0.1036], ["Si", 0.5, 0.1667, 0.1036], ["Si", 0.6667, 0.5, 0.1036], ["Si", 0.8333, 0.8333, 0.1036], ["Si", 0.6667, 1.0, 0.1036], ["Si", 0.8333, 0.3333, 0.1036], ["Si", 0.0, 0.6667, 0.1036], ["Si", 0.0, 0.1667, 0.1036], ["C", 0.1667, 0.6667, 0.1166], ["C", 0.3333, 0.0, 0.1166], ["C", 0.1667, 0.1667, 0.1166], ["C", 0.3333, 0.5, 0.1166], ["C", 0.5, 0.8333, 0.1166], ["C", 0.5, 0.3333, 0.1166], ["C", 0.6667, 0.6667, 0.1166], ["C", 0.8333, 0.0, 0.1166], ["C", 0.6667, 0.1667, 0.1166], ["C", 0.8333, 0.5, 0.1166], ["C", 0.0, 0.8333, 0.1166], ["C", 0.0, 0.3333, 0.1166], ["Si", 0.1667, 0.6667, 0.1554], ["Si", 0.3333, 0.0, 0.1554], ["Si", 0.1667, 0.1667, 0.1554], ["Si", 0.3333, 0.5, 0.1554], ["Si", 0.5, 0.8333, 0.1554], ["Si", 0.5, 0.3333, 0.1554], ["Si", 0.6667, 0.6667, 0.1554], ["Si", 0.8333, 0.0, 0.1554], ["Si", 0.6667, 0.1667, 0.1554], ["Si", 0.8333, 0.5, 0.1554], ["Si", 0.0, 0.8333, 0.1554], ["Si", 0.0, 0.3333, 0.1554], ["C", 1.0, 0.5, 0.1683], ["C", 0.1667, 0.8333, 0.1683], ["C", 0.0, 0.0, 0.1683], ["C", 0.1667, 0.3333, 0.1683], ["C", 0.3333, 0.6667, 0.1683], ["C", 0.3333, 0.1667, 0.1683], ["C", 0.5, 0.5, 0.1683], ["C", 0.6667, 0.8333, 0.1683], ["C", 0.5, 1.0, 0.1683], ["C", 0.6667, 0.3333, 0.1683], ["C", 0.8333, 0.6667, 0.1683], ["C", 0.8333, 0.1667, 0.1683], ["Si", 1.0, 0.5, 0.2072], ["Si", 0.1667, 0.8333, 0.2072], ["Si", 0.0, 0.0, 0.2072], ["Si", 0.1667, 0.3333, 0.2072], ["Si", 0.3333, 0.6667, 0.2072], ["Si", 0.3333, 0.1667, 0.2072], ["Si", 0.5, 0.5, 0.2072], ["Si", 0.6667, 0.8333, 0.2072], ["Si", 0.5, 1.0, 0.2072], ["Si", 0.6667, 0.3333, 0.2072], ["Si", 0.8333, 0.6667, 0.2072], ["Si", 0.8333, 0.1667, 0.2072], ["C", 0.1667, 0.6667, 0.2202], ["C", 0.3333, 0.0, 0.2202], ["C", 0.1667, 0.1667, 0.2202], ["C", 0.3333, 0.5, 0.2202], ["C", 0.5, 0.8333, 0.2202], ["C", 0.5, 0.3333, 0.2202], ["C", 0.6667, 0.6667, 0.2202], ["C", 0.8333, 0.0, 0.2202], ["C", 0.6667, 0.1667, 0.2202], ["C", 0.8333, 0.5, 0.2202], ["C", 0.0, 0.8333, 0.2202], ["C", 0.0, 0.3333, 0.2202], ["H", 0.1667, 0.6667, 0.2422], ["H", 0.3333, 0.0, 0.2422], ["H", 0.1667, 0.1667, 0.2422], ["H", 0.3333, 0.5, 0.2422], ["H", 0.5, 0.8333, 0.2422], ["H", 0.5, 0.3333, 0.2422], ["H", 0.6667, 0.6667, 0.2422], ["H", 0.8333, 0.0, 0.2422], ["H", 0.6667, 0.1667, 0.2422], ["H", 0.8333, 0.5, 0.2422], ["H", 0.0, 0.8333, 0.2422], ["H", 0.0, 0.3333, 0.2422], ["O", 0.8241, 0.6234, 0.7002], ["O", 0.1775, 0.8454, 0.9637], ["Zr", 0.5401, 0.6951, 0.9392], ["Zr", 0.3832, 0.8939, 0.9362], ["Nb", 0.8111, 0.7864, 0.6269], ["Nb", 0.9667, 0.4611, 0.8975], ["O", 0.4569, 0.7934, 0.9131], ["Nb", 0.1889, 0.6136, 0.755], ["O", 0.1296, 0.174, 0.7535], ["O", 0.0759, 0.4185, 0.7577], ["O", 0.224, 0.7117, 0.7883], ["Zr", 0.7976, 0.3411, 0.6277], ["O", 0.6862, 0.7377, 0.9102], ["O", 0.8501, 0.297, 0.9184], ["O", 0.5251, 0.2704, 0.6975], ["O", 0.8173, 0.1597, 0.5972], ["O", 0.9966, 0.8355, 0.9176], ["O", 0.5709, 0.0738, 0.9196], ["O", 0.482, 0.7315, 0.8208], ["O", 0.1832, 0.3409, 0.9664], ["Zr", 0.1055, 0.2939, 0.6717], ["O", 0.3234, 0.1708, 0.964], ["O", 0.2177, 0.5646, 0.841], ["O", 0.6803, 0.1442, 0.6451], ["O", 0.1155, 0.4206, 0.8858], ["O", 0.0176, 0.0672, 0.807], ["O", 0.2816, 0.4621, 0.6469], ["O", 0.3455, 0.5316, 0.9218], ["O", 0.5027, 0.2102, 0.8714], ["O", 0.317, 0.1744, 0.5979], ["Nb", 0.3647, 0.6237, 0.6974], ["O", 0.3193, 0.6717, 0.5983], ["O", 0.1845, 0.1742, 0.6472], ["Nb", 0.7004, 0.1957, 0.9445], ["O", 0.8403, 0.669, 0.9672], ["O", 0.833, 0.6774, 0.5972], ["Nb", 0.0322, 0.3666, 0.8432], ["O", 0.2917, 0.975, 0.9104], ["O", 0.4987, 0.5032, 0.5961], ["O", 0.1005, 0.6873, 0.7313], ["O", 0.18, 0.3069, 0.8316], ["O", 0.9154, 0.4422, 0.8602], ["O", 0.32, 0.8119, 0.868], ["Zr", 0.1511, 0.5104, 0.6226], ["O", 0.6938, 0.8407, 0.5972], ["Zr", 0.1461, 0.0189, 0.9363], ["O", 0.2575, 0.2551, 0.6978], ["O", 0.166, 0.6755, 0.6423], ["O", 0.5154, 0.0228, 0.9682], ["O", 0.3876, 0.9932, 0.8306], ["O", 0.1919, 0.8606, 0.5991], ["O", 0.173, 0.4668, 0.6961], ["O", 0.1327, 0.6343, 0.9131], ["O", 0.4276, 0.5363, 0.8691], ["O", 0.5075, 0.5735, 0.6926], ["Nb", 0.0929, 0.0891, 0.7196], ["O", 0.9966, 0.5153, 0.9663], ["O", 0.7146, 0.5554, 0.866], ["Zr", 0.0221, 0.7714, 0.7048], ["O", 0.6785, 0.6486, 0.6483], ["O", 0.8616, 0.5608, 0.9094], ["Zr", 0.9871, 0.6668, 0.9428], ["O", 0.9716, 0.3327, 0.8077], ["Zr", 0.8342, 0.7353, 0.8892], ["Nb", 0.6913, 0.0021, 0.6251], ["O", 0.7718, 0.4539, 0.6547], ["Nb", 0.0349, 0.0715, 0.8438], ["Zr", 0.3518, 0.8469, 0.6329], ["O", 0.4744, 0.3896, 0.8327], ["O", 0.5052, 0.9862, 0.599], ["Zr", 0.6445, 0.4943, 0.6793], ["O", 0.9862, 0.8367, 0.6467], ["O", 0.4995, 0.5152, 0.9653], ["Nb", 0.5275, 0.4125, 0.871], ["O", 0.1799, 0.1845, 0.9155], ["O", 0.3052, 0.4568, 0.7867], ["O", 0.0027, 0.9877, 0.5972], ["O", 0.9089, 0.8882, 0.8592], ["O", 0.5313, 0.8399, 0.6388], ["O", 0.012, 0.002, 0.9667], ["O", 0.6676, 0.3253, 0.966], ["Zr", 0.3846, 0.5092, 0.8253], ["O", 0.988, 0.342, 0.6453], ["Zr", 0.3087, 0.6208, 0.8873], ["Zr", 0.114, 0.2867, 0.786], ["O", 0.3283, 0.017, 0.6493], ["Zr", 0.3564, 0.3604, 0.6217], ["Zr", 0.3278, 0.3514, 0.9373], ["O", 0.9751, 0.1334, 0.6988], ["Zr", 0.3351, 0.7822, 0.8251], ["O", 0.8286, 0.9685, 0.642], ["O", 0.3632, 0.6692, 0.7359], ["O", 0.4894, 0.3888, 0.909], ["O", 0.6667, 0.3324, 0.5971], ["O", 0.4685, 0.3358, 0.6522], ["O", 0.3627, 0.7159, 0.9651], ["Nb", 0.3503, 0.0236, 0.8672], ["O", 0.3702, 0.7725, 0.6791], ["O", 0.9783, 0.4792, 0.5975], ["O", 0.2021, 0.061, 0.8584], ["O", 0.8165, 0.1532, 0.9674], ["Nb", 0.3598, 0.1736, 0.678], ["O", 0.1966, 0.9957, 0.6983], ["O", 0.9394, 0.1706, 0.8572], ["Zr", 0.1508, 0.9969, 0.6247], ["O", 0.1802, 0.3519, 0.5968], ["O", 0.9715, 0.8898, 0.7277], ["O", 0.6647, 0.8366, 0.9675]]}, "structure_after_r2scan": {"lattice_angstrom": [[9.228, 5.328, 0.0], [-9.228, 5.328, 0.0], [0.0, 0.0, 48.603]], "sites_fractional": [["Si", 0.9968, 0.4966, 0.5641], ["Si", 0.169, 0.8354, 0.564], ["Si", 0.9988, 0.9982, 0.5631], ["Si", 0.1688, 0.3347, 0.5638], ["Si", 0.3323, 0.6668, 0.5639], ["Si", 0.3322, 0.167, 0.5637], ["Si", 0.5013, 0.5012, 0.5629], ["Si", 0.6689, 0.8308, 0.5637], ["Si", 0.503, 0.9991, 0.564], ["Si", 0.6652, 0.3313, 0.5638], ["Si", 0.833, 0.6659, 0.5633], ["Si", 0.8309, 0.1637, 0.5637], ["C", 0.1646, 0.6659, 0.5516], ["C", 0.3359, 0.0012, 0.5514], ["C", 0.1657, 0.1664, 0.5509], ["C", 0.3339, 0.5016, 0.5507], ["C", 0.501, 0.8314, 0.5513], ["C", 0.4991, 0.3325, 0.551], ["C", 0.6675, 0.666, 0.5504], ["C", 0.8331, 0.999, 0.5508], ["C", 0.6663, 0.1656, 0.5506], ["C", 0.8328, 0.4991, 0.5511], ["C", 0.0014, 0.8325, 0.5509], ["C", 0.9996, 0.3315, 0.5515], ["Si", 0.1658, 0.6664, 0.5123], ["Si", 0.3341, 0.0005, 0.5123], ["Si", 0.1663, 0.1667, 0.5121], ["Si", 0.3334, 0.5005, 0.512], ["Si", 0.5003, 0.8327, 0.5123], ["Si", 0.4997, 0.3328, 0.5121], ["Si", 0.6667, 0.6666, 0.5118], ["Si", 0.8332, 0.9999, 0.512], ["Si", 0.6663, 0.1662, 0.5121], ["Si", 0.8333, 0.4999, 0.5122], ["Si", 0.0004, 0.8329, 0.5121], ["Si", 0.9998, 0.3327, 0.5123], ["C", 0.1667, 0.5, 0.4992], ["C", 0.3333, 0.8333, 0.4992], ["C", 0.1667, 1.0, 0.4992], ["C", 0.3333, 0.3333, 0.4992], ["C", 0.5, 0.6667, 0.4992], ["C", 0.5, 0.1667, 0.4992], ["C", 0.6667, 0.5, 0.4992], ["C", 0.8333, 0.8333, 0.4992], ["C", 0.6667, 1.0, 0.4992], ["C", 0.8333, 0.3333, 0.4992], ["C", 0.0, 0.6667, 0.4992], ["C", 0.0, 0.1667, 0.4992], ["Si", 0.1667, 0.5, 0.4602], ["Si", 0.3333, 0.8333, 0.4602], ["Si", 0.1667, 1.0, 0.4602], ["Si", 0.3333, 0.3333, 0.4602], ["Si", 0.5, 0.6667, 0.4602], ["Si", 0.5, 0.1667, 0.4602], ["Si", 0.6667, 0.5, 0.4602], ["Si", 0.8333, 0.8333, 0.4602], ["Si", 0.6667, 1.0, 0.4602], ["Si", 0.8333, 0.3333, 0.4602], ["Si", 0.0, 0.6667, 0.4602], ["Si", 0.0, 0.1667, 0.4602], ["C", 0.1667, 0.6667, 0.4473], ["C", 0.3333, 0.0, 0.4473], ["C", 0.1667, 0.1667, 0.4473], ["C", 0.3333, 0.5, 0.4473], ["C", 0.5, 0.8333, 0.4473], ["C", 0.5, 0.3333, 0.4473], ["C", 0.6667, 0.6667, 0.4473], ["C", 0.8333, 0.0, 0.4473], ["C", 0.6667, 0.1667, 0.4473], ["C", 0.8333, 0.5, 0.4473], ["C", 0.0, 0.8333, 0.4473], ["C", 0.0, 0.3333, 0.4473], ["Si", 0.1667, 0.6667, 0.4084], ["Si", 0.3333, 0.0, 0.4084], ["Si", 0.1667, 0.1667, 0.4084], ["Si", 0.3333, 0.5, 0.4084], ["Si", 0.5, 0.8333, 0.4084], ["Si", 0.5, 0.3333, 0.4084], ["Si", 0.6667, 0.6667, 0.4084], ["Si", 0.8333, 0.0, 0.4084], ["Si", 0.6667, 0.1667, 0.4084], ["Si", 0.8333, 0.5, 0.4084], ["Si", 0.0, 0.8333, 0.4084], ["Si", 0.0, 0.3333, 0.4084], ["C", 1.0, 0.5, 0.3956], ["C", 0.1667, 0.8333, 0.3956], ["C", 0.0, 0.0, 0.3956], ["C", 0.1667, 0.3333, 0.3956], ["C", 0.3333, 0.6667, 0.3956], ["C", 0.3333, 0.1667, 0.3956], ["C", 0.5, 0.5, 0.3956], ["C", 0.6667, 0.8333, 0.3956], ["C", 0.5, 1.0, 0.3956], ["C", 0.6667, 0.3333, 0.3956], ["C", 0.8333, 0.6667, 0.3956], ["C", 0.8333, 0.1667, 0.3956], ["Si", 1.0, 0.5, 0.3566], ["Si", 0.1667, 0.8333, 0.3566], ["Si", 0.0, 0.0, 0.3566], ["Si", 0.1667, 0.3333, 0.3566], ["Si", 0.3333, 0.6667, 0.3566], ["Si", 0.3333, 0.1667, 0.3566], ["Si", 0.5, 0.5, 0.3566], ["Si", 0.6667, 0.8333, 0.3566], ["Si", 0.5, 1.0, 0.3566], ["Si", 0.6667, 0.3333, 0.3566], ["Si", 0.8333, 0.6667, 0.3566], ["Si", 0.8333, 0.1667, 0.3566], ["C", 0.1667, 0.6667, 0.3436], ["C", 0.3333, 0.0, 0.3436], ["C", 0.1667, 0.1667, 0.3436], ["C", 0.3333, 0.5, 0.3436], ["C", 0.5, 0.8333, 0.3436], ["C", 0.5, 0.3333, 0.3436], ["C", 0.6667, 0.6667, 0.3436], ["C", 0.8333, 0.0, 0.3436], ["C", 0.6667, 0.1667, 0.3436], ["C", 0.8333, 0.5, 0.3436], ["C", 0.0, 0.8333, 0.3436], ["C", 0.0, 0.3333, 0.3436], ["H", 0.1667, 0.6667, 0.3216], ["H", 0.3333, 0.0, 0.3216], ["H", 0.1667, 0.1667, 0.3216], ["H", 0.3333, 0.5, 0.3216], ["H", 0.5, 0.8333, 0.3216], ["H", 0.5, 0.3333, 0.3216], ["H", 0.6667, 0.6667, 0.3216], ["H", 0.8333, 0.0, 0.3216], ["H", 0.6667, 0.1667, 0.3216], ["H", 0.8333, 0.5, 0.3216], ["H", 0.0, 0.8333, 0.3216], ["H", 0.0, 0.3333, 0.3216], ["Si", 0.9983, 0.4988, 0.0], ["Si", 0.1662, 0.8333, 0.9996], ["Si", 1.0, 0.9999, 0.0001], ["Si", 0.1673, 0.334, 0.9994], ["Si", 0.3367, 0.6737, 0.9989], ["Si", 0.3289, 0.1655, 0.9986], ["Si", 0.4989, 0.5021, 0.9996], ["Si", 0.6668, 0.8344, 0.0006], ["Si", 0.5013, 0.0016, 0.0024], ["Si", 0.6658, 0.3331, 0.0006], ["Si", 0.8319, 0.6658, 0.0007], ["Si", 0.8318, 0.1633, 0.0014], ["C", 0.1669, 0.6674, 0.0121], ["C", 0.3315, 0.0003, 0.0123], ["C", 0.1663, 0.167, 0.013], ["C", 0.3335, 0.5041, 0.0122], ["C", 0.5012, 0.8355, 0.0138], ["C", 0.4976, 0.3329, 0.0116], ["C", 0.6658, 0.6664, 0.0129], ["C", 0.8339, 0.9989, 0.0133], ["C", 0.6672, 0.1683, 0.0141], ["C", 0.8317, 0.4987, 0.0132], ["C", 0.0005, 0.8328, 0.0128], ["C", 0.9993, 0.3326, 0.0123], ["Si", 0.1669, 0.6669, 0.0514], ["Si", 0.3321, 0.9999, 0.0517], ["Si", 0.1668, 0.1667, 0.0515], ["Si", 0.3334, 0.5011, 0.0513], ["Si", 0.5001, 0.8332, 0.0521], ["Si", 0.4991, 0.3331, 0.0513], ["Si", 0.6662, 0.6663, 0.0517], ["Si", 0.8336, 0.9996, 0.0519], ["Si", 0.667, 0.1672, 0.0524], ["Si", 0.8328, 0.4994, 0.0519], ["Si", 0.0005, 0.8332, 0.0517], ["Si", 0.0, 0.3331, 0.0515], ["C", 0.1667, 0.5, 0.0646], ["C", 0.3333, 0.8333, 0.0646], ["C", 0.1667, 1.0, 0.0646], ["C", 0.3333, 0.3333, 0.0646], ["C", 0.5, 0.6667, 0.0646], ["C", 0.5, 0.1667, 0.0646], ["C", 0.6667, 0.5, 0.0646], ["C", 0.8333, 0.8333, 0.0646], ["C", 0.6667, 1.0, 0.0646], ["C", 0.8333, 0.3333, 0.0646], ["C", 0.0, 0.6667, 0.0646], ["C", 0.0, 0.1667, 0.0646], ["Si", 0.1667, 0.5, 0.1036], ["Si", 0.3333, 0.8333, 0.1036], ["Si", 0.1667, 1.0, 0.1036], ["Si", 0.3333, 0.3333, 0.1036], ["Si", 0.5, 0.6667, 0.1036], ["Si", 0.5, 0.1667, 0.1036], ["Si", 0.6667, 0.5, 0.1036], ["Si", 0.8333, 0.8333, 0.1036], ["Si", 0.6667, 1.0, 0.1036], ["Si", 0.8333, 0.3333, 0.1036], ["Si", 0.0, 0.6667, 0.1036], ["Si", 0.0, 0.1667, 0.1036], ["C", 0.1667, 0.6667, 0.1166], ["C", 0.3333, 0.0, 0.1166], ["C", 0.1667, 0.1667, 0.1166], ["C", 0.3333, 0.5, 0.1166], ["C", 0.5, 0.8333, 0.1166], ["C", 0.5, 0.3333, 0.1166], ["C", 0.6667, 0.6667, 0.1166], ["C", 0.8333, 0.0, 0.1166], ["C", 0.6667, 0.1667, 0.1166], ["C", 0.8333, 0.5, 0.1166], ["C", 0.0, 0.8333, 0.1166], ["C", 0.0, 0.3333, 0.1166], ["Si", 0.1667, 0.6667, 0.1554], ["Si", 0.3333, 0.0, 0.1554], ["Si", 0.1667, 0.1667, 0.1554], ["Si", 0.3333, 0.5, 0.1554], ["Si", 0.5, 0.8333, 0.1554], ["Si", 0.5, 0.3333, 0.1554], ["Si", 0.6667, 0.6667, 0.1554], ["Si", 0.8333, 0.0, 0.1554], ["Si", 0.6667, 0.1667, 0.1554], ["Si", 0.8333, 0.5, 0.1554], ["Si", 0.0, 0.8333, 0.1554], ["Si", 0.0, 0.3333, 0.1554], ["C", 1.0, 0.5, 0.1683], ["C", 0.1667, 0.8333, 0.1683], ["C", 0.0, 0.0, 0.1683], ["C", 0.1667, 0.3333, 0.1683], ["C", 0.3333, 0.6667, 0.1683], ["C", 0.3333, 0.1667, 0.1683], ["C", 0.5, 0.5, 0.1683], ["C", 0.6667, 0.8333, 0.1683], ["C", 0.5, 1.0, 0.1683], ["C", 0.6667, 0.3333, 0.1683], ["C", 0.8333, 0.6667, 0.1683], ["C", 0.8333, 0.1667, 0.1683], ["Si", 1.0, 0.5, 0.2072], ["Si", 0.1667, 0.8333, 0.2072], ["Si", 0.0, 0.0, 0.2072], ["Si", 0.1667, 0.3333, 0.2072], ["Si", 0.3333, 0.6667, 0.2072], ["Si", 0.3333, 0.1667, 0.2072], ["Si", 0.5, 0.5, 0.2072], ["Si", 0.6667, 0.8333, 0.2072], ["Si", 0.5, 1.0, 0.2072], ["Si", 0.6667, 0.3333, 0.2072], ["Si", 0.8333, 0.6667, 0.2072], ["Si", 0.8333, 0.1667, 0.2072], ["C", 0.1667, 0.6667, 0.2202], ["C", 0.3333, 0.0, 0.2202], ["C", 0.1667, 0.1667, 0.2202], ["C", 0.3333, 0.5, 0.2202], ["C", 0.5, 0.8333, 0.2202], ["C", 0.5, 0.3333, 0.2202], ["C", 0.6667, 0.6667, 0.2202], ["C", 0.8333, 0.0, 0.2202], ["C", 0.6667, 0.1667, 0.2202], ["C", 0.8333, 0.5, 0.2202], ["C", 0.0, 0.8333, 0.2202], ["C", 0.0, 0.3333, 0.2202], ["H", 0.1667, 0.6667, 0.2422], ["H", 0.3333, 0.0, 0.2422], ["H", 0.1667, 0.1667, 0.2422], ["H", 0.3333, 0.5, 0.2422], ["H", 0.5, 0.8333, 0.2422], ["H", 0.5, 0.3333, 0.2422], ["H", 0.6667, 0.6667, 0.2422], ["H", 0.8333, 0.0, 0.2422], ["H", 0.6667, 0.1667, 0.2422], ["H", 0.8333, 0.5, 0.2422], ["H", 0.0, 0.8333, 0.2422], ["H", 0.0, 0.3333, 0.2422], ["O", 0.8467, 0.604, 0.6998], ["O", 0.1697, 0.8353, 0.9638], ["Zr", 0.5286, 0.6832, 0.94], ["Zr", 0.3757, 0.8824, 0.9366], ["Nb", 0.8008, 0.7721, 0.6271], ["Nb", 0.9508, 0.4378, 0.8979], ["O", 0.4407, 0.7758, 0.9132], ["Nb", 0.1784, 0.5604, 0.7591], ["O", 0.1299, 0.1513, 0.7543], ["O", 0.0363, 0.3672, 0.7584], ["O", 0.1964, 0.6689, 0.7907], ["Zr", 0.8063, 0.3353, 0.6258], ["O", 0.6677, 0.7152, 0.9101], ["O", 0.8359, 0.2764, 0.9189], ["O", 0.5341, 0.2449, 0.6962], ["O", 0.8159, 0.1546, 0.5975], ["O", 0.9817, 0.8188, 0.9175], ["O", 0.5583, 0.0593, 0.9199], ["O", 0.4607, 0.6998, 0.8217], ["O", 0.1777, 0.3336, 0.9666], ["Zr", 0.1016, 0.2737, 0.6725], ["O", 0.3165, 0.1597, 0.9642], ["O", 0.1958, 0.5334, 0.8419], ["O", 0.6863, 0.1433, 0.6451], ["O", 0.0973, 0.3938, 0.8867], ["O", 0.9821, 0.0328, 0.8071], ["O", 0.285, 0.4475, 0.6484], ["O", 0.3376, 0.5149, 0.922], ["O", 0.4765, 0.1826, 0.8711], ["O", 0.3174, 0.1694, 0.5978], ["Nb", 0.374, 0.5792, 0.7038], ["O", 0.3169, 0.6683, 0.5979], ["O", 0.1868, 0.165, 0.6477], ["Nb", 0.6873, 0.1807, 0.9455], ["O", 0.8381, 0.662, 0.9673], ["O", 0.8277, 0.6713, 0.5969], ["Nb", 0.0128, 0.3367, 0.844], ["O", 0.276, 0.9524, 0.9106], ["O", 0.499, 0.4994, 0.5965], ["O", 0.1127, 0.6533, 0.7343], ["O", 0.1579, 0.2728, 0.8314], ["O", 0.8965, 0.4133, 0.8608], ["O", 0.2953, 0.7815, 0.8683], ["Zr", 0.1613, 0.5047, 0.6247], ["O", 0.6836, 0.8326, 0.5976], ["Zr", 0.1326, 0.001, 0.9366], ["O", 0.2635, 0.2326, 0.6988], ["O", 0.186, 0.6734, 0.6452], ["O", 0.5088, 0.0143, 0.9686], ["O", 0.3696, 0.964, 0.831], ["O", 0.1862, 0.8545, 0.5981], ["O", 0.173, 0.4349, 0.6984], ["O", 0.1188, 0.6113, 0.913], ["O", 0.4019, 0.5022, 0.8691], ["O", 0.5243, 0.5384, 0.6976], ["Nb", 0.0999, 0.0645, 0.7202], ["O", 0.9937, 0.5074, 0.9666], ["O", 0.6951, 0.528, 0.867], ["Zr", 0.0419, 0.747, 0.7084], ["O", 0.6749, 0.633, 0.6494], ["O", 0.8495, 0.5418, 0.91], ["Zr", 0.9783, 0.651, 0.9428], ["O", 0.9411, 0.2926, 0.8096], ["Zr", 0.8159, 0.71, 0.8898], ["Nb", 0.6836, 0.9941, 0.6255], ["O", 0.7848, 0.4516, 0.6524], ["Nb", 0.0088, 0.0385, 0.8438], ["Zr", 0.3437, 0.8452, 0.6272], ["O", 0.4588, 0.3672, 0.8321], ["O", 0.5081, 0.9859, 0.5977], ["Zr", 0.6593, 0.4772, 0.6798], ["O", 0.9805, 0.8283, 0.6444], ["O", 0.4937, 0.5054, 0.9654], ["Nb", 0.5074, 0.387, 0.8712], ["O", 0.1717, 0.1696, 0.9163], ["O", 0.2615, 0.4376, 0.7877], ["O", 0.999, 0.9874, 0.5968], ["O", 0.8839, 0.8562, 0.8587], ["O", 0.5162, 0.8439, 0.6408], ["O", 0.0053, 0.9945, 0.9669], ["O", 0.6635, 0.3182, 0.9661], ["Zr", 0.3607, 0.4779, 0.8255], ["O", 0.9946, 0.3354, 0.6459], ["Zr", 0.2898, 0.5962, 0.8884], ["Zr", 0.0815, 0.2473, 0.7858], ["O", 0.3236, 0.0062, 0.6475], ["Zr", 0.3645, 0.3536, 0.6223], ["Zr", 0.3189, 0.3349, 0.9383], ["O", 0.9804, 0.1021, 0.6988], ["Zr", 0.3142, 0.7523, 0.8255], ["O", 0.816, 0.9536, 0.6424], ["O", 0.3555, 0.6083, 0.7426], ["O", 0.4778, 0.3677, 0.9093], ["O", 0.6685, 0.3287, 0.597], ["O", 0.4724, 0.3225, 0.6528], ["O", 0.3568, 0.7063, 0.9653], ["Nb", 0.3283, 0.995, 0.8672], ["O", 0.4038, 0.7405, 0.69], ["O", 0.9903, 0.4805, 0.5982], ["O", 0.1764, 0.0262, 0.8582], ["O", 0.8095, 0.145, 0.9677], ["Nb", 0.3653, 0.1561, 0.6778], ["O", 0.2042, 0.9726, 0.6987], ["O", 0.9219, 0.141, 0.8587], ["Zr", 0.143, 0.9923, 0.6239], ["O", 0.1863, 0.3502, 0.5976], ["O", 0.9881, 0.8665, 0.7305], ["O", 0.6586, 0.8276, 0.9672]]}, "definitions": "The barrier for holes is the channel's valence edge less the insulator's, and that for electrons is the insulator's conduction edge less the channel's. By our own rule, the glass's valence edge passes over one filled level for every 20 anions, which in oxides usually puts it 0.2 to 0.7 eV under the highest, and with nitrogen can put it further. Its conduction edge passes over up to as many empty levels that are spread over fewer than ten atoms.", "run_times": ["r²SCAN and HSE06 on the channel's crystal (8 atoms): 8 s on 16 vCPUs (Intel Xeon).", "melt, quench and vibrations of the glass with PET-MAD, 6 runs (96 atoms): 1,374 to 2,342 s each on 4 vCPUs (AMD EPYC).", "r²SCAN relaxation of the glass in the DFT code, 6 runs (96 atoms): 196 to 757 s each on 16 vCPUs (Intel Xeon).", "levels of the glass in the DFT code, once with HSE06 and twice with dielectric-dependent PBE0, 6 runs (96 atoms): 239 to 352 s each on 16 vCPUs (AMD EPYC, Intel Xeon).", "melt and quench of the insulator on the channel with PET-MAD, 10 runs (276 atoms): 1,049 to 2,522 s each on 16 vCPUs (AMD EPYC, Intel Xeon).", "r²SCAN relaxation of the stack in the DFT code, 10 runs (372 atoms): 208 to 604 s each on 16 vCPUs (Intel Xeon)."]}